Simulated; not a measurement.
{"material": "amorphous SiO₂/largely crystalline HfO₂ with an oxide layer of 50% Ho and 50% Tl", "family": "dipole layers between amorphous silica and largely crystalline hafnia", "design": {"dopant": "Ho", "codopant": "Tl", "share": 50}, "added_cations_1e14_per_cm2": {"Ho": 3.63, "Tl": 3.63}, "method": "Learned potentials made this structure. NEP89 quenched the two films, and PET-MAD relaxed them, and then, with every mass set to 25 u, melted the middle of the stack at 5000 K, held it at 3200 K for 4.5 ps, cooled it to 1400 K in 9 ps and then to 100 K, and relaxed it. r²SCAN in our DFT code at 500 eV (PAW, Γ point, dipole correction) then relaxed it for up to 12 steps, towards 0.12 eV/Å. Atoms tagged 0 stayed where the potentials put them, and those tagged 2 moved as one body. The undoped stacks' and crystalline oxides' values were calculated beforehand in our DFT code, with the same PAW files. A threshold shift is the vacuum step of a blank, which is the same stack with a layer of HfO₂, less this stack's. The learned potential is poor for open 4f shells, so it melted Y in place of Ho, and only the DFT relaxation tells the two apart. There Ho is trivalent, with its 4f electrons held in the core, so their levels are left out of the gap.", "check_against_measurements": "This method missed its check: for six elements, differences between mean shifts were 0.32 V off, where 0.25 was allowed and predicting no change gives 0.44. That supports a large change's direction, and not its size. The other quantities are unchecked. No measured shift was compared for Ho. No measured shift was compared for Tl.", "limits": "There is no silicon channel, gate metal or fixed charge, and the layer was put at the interface by hand. The potentials have no explicit long-range electrostatics. PET-MAD's energies favour large dipoles more than r²SCAN's do, so it probably exaggerates differences between layers. The slab's free faces can set its gap. The melt's height is fixed by an assumed volume for each oxide, which the added thickness mostly repeats.", "note": "This is one small glass. Its step scatters from glass to glass by 0.6 to 1.2 V, depending on the layer, so only the mean of many is a prediction. A state's shares are as our DFT code divides it among the atoms, and another division would give other shares.", "caution": "Some of these results are doubtful; see the notes after them.", "zero_of_the_shifts": "The blank only adds HfO₂ to HfO₂, which should shift nothing, yet its vacuum step lies 0.26 ± 0.05 V from that of the stack with no layer, for an unknown cause. So the zero of these shifts is unsure by about that much, and those from the blank were mostly more negative than the measured ones.", "threshold_shift_of_all_cells_V": {"mean": -0.807, "standard_error": 0.076, "cells": 126, "mean_from_the_stack_with_no_layer": -0.536}, "r2SCAN": {"vacuum_step_hafnia_less_silica_eV": -0.162, "slab_gap_eV": 3.715, "highest_filled_state_shares": {"O": 0.95, "Si": 0.0, "Hf": 0.05, "Ho": 0.0, "Tl": 0.0}, "lowest_empty_state_shares": {"O": 0.39, "Si": 0.01, "Hf": 0.14, "Ho": 0.06, "Tl": 0.4}, "threshold_shift_V": -0.803, "largest_force_left_eV_per_angstrom": 0.072, "dopants": {"Ho": {"effective_coordination_number": 5.05, "oxygen_bond_angstrom": 2.243, "share_of_its_oxygens_on_Si": 0.69, "share_of_its_oxygens_on_Hf": 0.38}, "Tl": {"effective_coordination_number": 2.97, "oxygen_bond_angstrom": 2.613, "share_of_its_oxygens_on_Si": 0.58, "share_of_its_oxygens_on_Hf": 0.58}}, "Si_O_Si_bridges": 42, "oxygens_on_one_Si": 12, "O_O_bonds": 0}, "HSE06_on_that_structure": {"vacuum_step_hafnia_less_silica_eV": -0.197, "slab_gap_eV": 4.678}, "structure_from_the_learned_potentials": {"cell_angstrom": [10.5, 10.5, 29.0], "elements": "O Si Si Si O O O Si O O O O O O O Si O O Si Si O O Si O O Si O O Si O Si O Si O Si O O O Si O O O O O Si Si O O O Si O O O O Si O O Si O O O O O Si O Si O Si Si Si O O O O Hf O O O Hf Hf O Hf O Hf Hf O O Hf O O O O Hf O O O O Hf Hf O O O Hf O O Hf O O O O Hf O Hf Hf O O Hf Hf Hf O O O O O O O O O Hf O O Hf Hf Hf Hf O O O O Hf O O O O Ho Ho O Tl O O O O O Tl Ho Tl Tl O O Ho", "tags": "0001010110010101001110110111000101111000000100001001010101111010110001011212121111122222121211121222222211212221121212112122121111212212112221111111111111111111", "positions_angstrom": [[7.743, 0.365, 5.505], [9.655, 6.299, 8.124], [7.18, 1.645, 6.38], [0.726, 5.754, 12.827], [1.966, 5.513, 5.708], [2.625, 3.953, 9.591], [10.245, 7.582, 7.339], [2.607, 9.601, 10.242], [1.189, 10.24, 10.781], [6.762, 8.245, 5.311], [7.498, 1.3, 7.958], [9.401, 0.635, 10.204], [8.402, 5.485, 7.474], [3.186, 2.718, 11.76], [0.429, 5.288, 8.046], [8.417, 10.14, 11.101], [3.124, 0.401, 6.732], [3.268, 7.054, 7.47], [10.29, 9.892, 15.57], [1.949, 3.467, 10.955], [7.233, 6.702, 11.177], [9.973, 4.476, 5.754], [5.766, 5.943, 11.02], [4.887, 6.206, 12.37], [5.882, 6.712, 7.298], [8.822, 7.038, 11.141], [5.256, 1.416, 12.41], [7.159, 10.018, 10.049], [1.796, 0.036, 7.602], [5.55, 1.588, 6.181], [4.544, 6.226, 8.056], [3.166, 8.402, 11.084], [3.195, 3.532, 8.148], [9.342, 6.599, 9.664], [1.984, 3.881, 14.778], [7.956, 0.315, 12.449], [2.298, 3.955, 16.391], [1.057, 1.199, 8.496], [6.973, 10.341, 8.507], [4.412, 6.795, 5.172], [4.245, 4.676, 7.674], [9.366, 8.758, 5.32], [4.045, 2.17, 8.257], [6.093, 4.343, 11.079], [7.913, 9.271, 5.9], [8.308, 4.665, 6.076], [7.144, 5.593, 5.273], [2.264, 9.379, 8.647], [0.735, 4.812, 14.224], [2.872, 6.86, 5.892], [5.365, 10.351, 8.149], [4.955, 6.349, 9.639], [7.734, 9.245, 7.549], [3.632, 0.393, 10.456], [6.051, 6.814, 5.686], [0.742, 2.403, 10.761], [7.751, 3.126, 6.05], [3.783, 1.153, 11.861], [9.026, 8.634, 11.331], [1.611, 7.017, 13.116], [0.203, 8.353, 15.992], [1.903, 3.441, 7.136], [9.694, 6.19, 12.279], [0.908, 4.65, 6.613], [1.355, 4.733, 11.717], [2.074, 0.781, 14.356], [0.64, 10.018, 6.631], [0.274, 8.526, 6.14], [4.538, 0.976, 7.299], [0.474, 0.972, 10.033], [1.712, 7.989, 5.502], [0.245, 0.547, 16.655], [0.601, 7.548, 20.236], [2.075, 5.877, 22.007], [9.858, 2.421, 19.683], [10.048, 2.381, 21.8], [5.987, 0.855, 19.974], [2.076, 9.377, 22.01], [4.634, 2.408, 19.707], [9.87, 6.0, 19.692], [2.874, 0.4, 12.989], [7.257, 4.188, 18.62], [3.028, 6.403, 18.439], [3.542, 9.376, 23.407], [6.206, 0.633, 22.306], [7.321, 2.384, 22.008], [4.793, 5.882, 21.823], [6.206, 7.631, 22.306], [0.736, 2.597, 18.194], [4.836, 0.63, 23.78], [5.819, 0.4, 16.692], [7.652, 4.133, 23.824], [9.659, 9.282, 19.755], [5.935, 4.128, 20.204], [8.718, 4.15, 19.974], [7.318, 9.382, 22.011], [0.567, 5.964, 17.955], [3.541, 2.375, 23.408], [8.798, 2.381, 23.388], [10.09, 7.631, 23.755], [7.65, 0.634, 23.823], [10.047, 5.88, 21.8], [3.54, 5.876, 23.405], [4.793, 9.381, 21.824], [8.717, 10.038, 15.201], [4.436, 9.312, 16.254], [2.393, 7.625, 23.824], [8.776, 0.681, 19.78], [2.394, 4.126, 23.823], [4.837, 7.627, 23.781], [0.962, 0.626, 22.288], [3.427, 4.087, 19.565], [7.03, 7.504, 18.509], [0.961, 4.126, 22.286], [8.572, 7.582, 19.959], [2.393, 0.626, 23.828], [1.742, 7.772, 17.38], [8.798, 5.88, 23.388], [1.812, 4.403, 18.356], [0.727, 4.277, 20.12], [10.092, 4.128, 23.756], [5.802, 8.087, 17.002], [10.089, 0.631, 23.756], [4.837, 4.13, 23.782], [5.807, 7.455, 20.072], [4.794, 2.383, 21.825], [2.928, 9.448, 17.735], [7.916, 9.361, 18.294], [1.609, 0.532, 18.199], [3.145, 0.625, 15.586], [2.076, 2.375, 22.01], [4.522, 5.87, 19.684], [0.961, 7.627, 22.286], [8.797, 9.38, 23.388], [7.155, 0.737, 18.373], [7.32, 5.881, 22.009], [5.797, 2.752, 18.044], [0.559, 9.202, 18.376], [7.651, 7.631, 23.822], [6.206, 4.132, 22.306], [10.046, 9.381, 21.8], [3.367, 1.617, 18.385], [0.827, 0.721, 20.071], [3.086, 7.764, 15.779], [6.644, 0.406, 14.134], [4.519, 2.261, 16.314], [3.435, 4.142, 14.163], [9.501, 2.548, 15.739], [8.326, 2.458, 18.06], [8.29, 5.893, 18.085], [0.811, 10.285, 14.325], [1.542, 2.332, 14.395], [5.071, 9.278, 14.32], [8.118, 3.385, 10.036], [5.11, 3.622, 12.946], [4.99, 6.002, 15.813], [8.61, 7.354, 15.163], [5.957, 2.519, 14.713], [5.792, 5.638, 18.157], [3.55, 7.854, 13.093]]}, "structure_after_r2SCAN": {"cell_angstrom": [10.5, 10.5, 29.0], "elements": "O Si Si Si O O O Si O O O O O O O Si O O Si Si O O Si O O Si O O Si O Si O Si O Si O O O Si O O O O O Si Si O O O Si O O O O Si O O Si O O O O O Si O Si O Si Si Si O O O O Hf O O O Hf Hf O Hf O Hf Hf O O Hf O O O O Hf O O O O Hf Hf O O O Hf O O Hf O O O O Hf O Hf Hf O O Hf Hf Hf O O O O O O O O O Hf O O Hf Hf Hf Hf O O O O Hf O O O O Ho Ho O Tl O O O O O Tl Ho Tl Tl O O Ho", "tags": "0001010110010101001110110111000101111000000100001001010101111010110001011212121111122222121211121222222211212221121212112122121111212212112221111111111111111111", "positions_angstrom": [[7.743, 0.365, 5.505], [9.655, 6.299, 8.124], [7.18, 1.645, 6.38], [0.623, 5.917, 12.672], [1.966, 5.513, 5.708], [2.571, 4.018, 9.539], [10.245, 7.582, 7.339], [2.592, 9.687, 10.224], [1.117, 10.203, 10.731], [6.762, 8.245, 5.311], [7.498, 1.3, 7.958], [9.357, 0.687, 10.211], [8.402, 5.485, 7.474], [3.116, 2.92, 11.717], [0.429, 5.288, 8.046], [8.338, 10.233, 11.119], [3.124, 0.401, 6.732], [3.268, 7.054, 7.47], [9.891, 10.155, 15.315], [1.85, 3.567, 10.89], [7.14, 6.817, 11.135], [9.973, 4.476, 5.754], [5.714, 5.992, 11.018], [4.802, 6.234, 12.353], [5.882, 6.712, 7.298], [8.727, 7.146, 11.095], [5.086, 1.536, 12.379], [7.118, 10.027, 10.042], [1.796, 0.036, 7.602], [5.55, 1.588, 6.181], [4.544, 6.226, 8.056], [3.304, 8.566, 11.051], [3.195, 3.532, 8.148], [9.283, 6.676, 9.635], [1.73, 3.978, 14.673], [7.785, 0.465, 12.395], [1.899, 4.101, 16.285], [1.057, 1.199, 8.496], [6.973, 10.341, 8.507], [4.412, 6.795, 5.172], [4.245, 4.676, 7.674], [9.366, 8.758, 5.32], [4.045, 2.17, 8.257], [6.08, 4.406, 11.106], [7.913, 9.271, 5.9], [8.308, 4.665, 6.076], [7.144, 5.593, 5.273], [2.264, 9.379, 8.647], [0.664, 5.07, 14.096], [2.872, 6.86, 5.892], [5.365, 10.351, 8.149], [4.906, 6.364, 9.635], [7.734, 9.245, 7.549], [3.486, 0.577, 10.392], [6.051, 6.814, 5.686], [0.724, 2.415, 10.732], [7.751, 3.126, 6.05], [3.618, 1.325, 11.807], [8.946, 8.728, 11.352], [1.541, 7.172, 12.828], [-0.204, 8.62, 15.746], [1.903, 3.441, 7.136], [9.566, 6.288, 12.223], [0.908, 4.65, 6.613], [1.18, 4.832, 11.578], [1.678, 0.997, 14.145], [0.64, 10.018, 6.631], [0.274, 8.526, 6.14], [4.538, 0.976, 7.299], [0.439, 0.978, 10.022], [1.712, 7.989, 5.502], [-0.147, 0.841, 16.356], [0.018, 7.867, 19.998], [1.435, 6.203, 21.792], [9.274, 2.737, 19.47], [9.408, 2.708, 21.585], [5.395, 1.17, 19.783], [1.436, 9.704, 21.795], [4.051, 2.724, 19.494], [9.298, 6.315, 19.465], [2.574, 0.643, 12.838], [6.692, 4.499, 18.421], [2.473, 6.684, 18.228], [2.902, 9.702, 23.192], [5.566, 0.959, 22.09], [6.681, 2.71, 21.793], [4.153, 6.208, 21.608], [5.566, 7.957, 22.091], [0.15, 2.897, 17.969], [4.196, 0.956, 23.565], [5.322, 0.666, 16.541], [7.012, 4.459, 23.609], [9.087, 9.597, 19.532], [5.342, 4.452, 19.99], [8.124, 4.471, 19.775], [6.678, 9.709, 21.796], [0.017, 6.247, 17.728], [2.901, 2.702, 23.192], [8.158, 2.707, 23.173], [9.451, 7.958, 23.54], [7.01, 0.96, 23.608], [9.407, 6.206, 21.585], [2.9, 6.202, 23.19], [4.153, 9.708, 21.609], [8.304, 10.255, 15.03], [3.949, 9.603, 16.074], [1.753, 7.952, 23.609], [8.194, 1.001, 19.596], [1.754, 4.452, 23.608], [4.197, 7.954, 23.566], [0.322, 0.952, 22.073], [2.838, 4.393, 19.387], [6.472, 7.814, 18.348], [0.322, 4.452, 22.07], [8.001, 7.892, 19.766], [1.753, 0.952, 23.613], [1.241, 8.082, 17.196], [8.158, 6.206, 23.173], [1.256, 4.697, 18.164], [0.128, 4.582, 19.896], [9.452, 4.454, 23.541], [5.307, 8.369, 16.806], [9.449, 0.957, 23.541], [4.197, 4.456, 23.567], [5.205, 7.772, 19.868], [4.154, 2.709, 21.61], [2.408, 9.74, 17.552], [7.365, 9.673, 18.114], [1.076, 0.831, 18.001], [2.726, 0.874, 15.391], [1.436, 2.701, 21.795], [3.946, 6.168, 19.497], [0.321, 7.953, 22.071], [8.157, 9.707, 23.173], [6.598, 1.049, 18.217], [6.68, 6.208, 21.794], [5.237, 3.064, 17.847], [-0.009, 9.52, 18.14], [7.012, 7.957, 23.607], [5.566, 4.458, 22.091], [9.407, 9.707, 21.585], [2.822, 1.903, 18.178], [0.233, 1.036, 19.852], [2.647, 8.04, 15.604], [6.378, 0.562, 14.059], [4.112, 2.524, 16.076], [3.292, 3.948, 14.246], [9.133, 2.946, 15.637], [7.769, 2.769, 17.859], [7.732, 6.206, 17.865], [0.407, 10.51, 14.054], [1.116, 2.539, 14.165], [4.737, 9.497, 14.184], [8.098, 3.406, 10.114], [5.0, 3.732, 12.93], [4.489, 6.288, 15.723], [8.21, 7.547, 15.049], [5.797, 2.681, 14.647], [5.225, 5.948, 17.971], [3.49, 7.935, 13.025]]}, "notes_on_the_results": {"known_limit": "Where our DFT code holds a lanthanide's 4f shell in the core, it uses pslibrary's PAW files with an added f projector. That projector was set by agreement with VASP, so a repeat in VASP isn't wholly independent. "}, "run_times": ["melt and quench of 2 cells with the learned potential PET-MAD, 64 runs (160 atoms): 2,707 to 10,926 s each on 4 vCPUs (AMD EPYC, Intel Xeon).", "r²SCAN relaxation in our DFT code, 126 runs (160 atoms): 123 to 1,698 s each on 16 vCPUs (AMD EPYC, Intel Xeon).", "HSE06 single point in our DFT code, 4 runs (160 atoms): 469 to 783 s each on 16 vCPUs (AMD EPYC, Intel Xeon)."]}